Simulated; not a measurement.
{"formula": "CdGa2Te2Se2", "space_group": "C2", "property": "effective masses", "method": {"name": "r²SCAN+rVV10 without spin–orbit coupling or phonons, as the bare bands' conductivity masses, averaged over each edge's carriers at 300 K", "program": "The DFT code and BoltzTraP2 26.3.1", "known_error": "In our tests against HSE06 with spin–orbit coupling, r²SCAN's mean masses were 8% off for the electrons of 12 semiconductors and 13% off for the holes of nine, which were mostly too light."}, "notes": ["A carrier's mass is the harmonic mean over directions.", "The distance to the next band is the least at one k-point, among the states within 0.1 eV of the edge.", "Spin–orbit coupling on its heavy atoms can change the masses markedly.", "The remaining notes are on the crystal's structure and ground state.", "The gap in r²SCAN+rVV10 is typically 20 to 30% too narrow, by our tests.", "With spin–orbit coupling a gap in r²SCAN+rVV10 is usually too narrow, so it needn't be nearer the real one than the gap without."], "structure": {"cell": {"a": 8.337, "b": 11.155, "c": 5.944, "beta": 133.25}, "sites": [["Cd", "2a", 0, 0, 0], ["Ga", "2a", 0, 0.5013, 0], ["Ga", "2b", 0, 0.2643, 0.5], ["Te", "4c", 0.217, 0.6464, 0.4739], ["Se", "4c", 0.228, 0.3689, 0.9931]], "relaxed_in": "r²SCAN+rVV10", "starting_structure": "a calculated one, made by putting other elements into a structure from the Materials Project or the Crystallography Open Database and relaxing it with the learned potential PET-OMat"}, "values": {"electron_mass_mₑ": 0.2, "electron_masses_by_direction_mₑ": {"at 9° from a": 0.16, "at 9° from the normal to the ab plane": 0.2, "along b": 0.25}, "electron_density_of_states_mass_mₑ": 0.25, "effective_density_of_conduction_states_at_300_K_per_cm3": 3.2e+18, "conduction_bottom_at": "Γ", "distance_to_the_next_conduction_band_eV": 0.71, "hole_mass_mₑ": 0.4, "hole_masses_by_direction_mₑ": {"at 6° from a": 0.17, "along b": 0.75, "at 6° from the normal to the ab plane": 2.8}, "hole_density_of_states_mass_mₑ": 0.64, "effective_density_of_valence_states_at_300_K_per_cm3": 1.3e+19, "valence_top_at": "Γ", "distance_to_the_next_valence_band_eV": 0.13}, "ground_state": {"method": "r²SCAN+rVV10", "program": "dft", "energy_above_hull_meV_per_atom": 12, "magnetic_order": "none"}, "run_times": {"this_property": ["r²SCAN+rVV10 single point with band energies, 2 runs (7 atoms, 48 k-points): 13 s (bands at 5 k-points) and 35 s (bands at 75 k-points) on 4 vCPUs (Intel Xeon).", "r²SCAN+rVV10 single point with band energies, 4 runs (7 atoms, 48 k-points): from 10 s (bands at 292 k-points) to 26 s (bands at 320 k-points) on 16 vCPUs, summing to 70 s.", "BoltzTraP2, band interpolation and Boltzmann transport (7 atoms, 4 bands, 606 irreducible k-points): 31 s on 4 vCPUs (AMD EPYC).", "Together these used 24 vCPU-minutes."]}}